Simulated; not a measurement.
{"formula": "Ag2WO4", "space_group": "Fd-3m", "property": "the gap in a hybrid made for molecules, with unscreened exchange at long range", "method": {"name": "a long-range corrected hybrid, starting from the crystal as relaxed in r²SCAN", "program": "dft", "settings": {"hybrid": "LC-wPBE"}, "run_in": "LC-ωPBE", "as_run": ["The DFT code calculated the crystal as relaxed in r²SCAN, with no atom moved, in LC-ωPBE, which has no exact exchange at short range and 100% at long range, on PBE."], "in_general": "CAM-B3LYP (Yanai et al., 2004) and LC-ωPBE (Vydrov and Scuseria, 2006) lack a crystal's screening. Spin–orbit coupling and zero-point motion are left out. Allowing for those, in our tests CAM-B3LYP's gaps were 1 to 3 eV too wide in semiconductors and main-group oxides, and LC-ωPBE's 4 to 5, reaching 5 and 7 with partly filled d shells. CAM-B3LYP was within about 1 eV in alkali halides and alkaline-earth fluorides. The DFT code gives the levels and the moments. Our own scripts find the band edges, taking levels between the k-mesh's points from a like hybrid of shorter range."}, "notes": ["The DFT code calculated the crystal as relaxed in r²SCAN, with no atom moved, in LC-ωPBE, which has no exact exchange at short range and 100% at long range, on PBE."], "structure": {"origin_choice": 2, "cell": {"a": 9.345}, "sites": [["Ag", "16c", 0, 0, 0], ["W", "8b", 0.375, 0.375, 0.375], ["O", "32e", 0.2646, 0.2646, 0.2646]], "relaxed_in": "r²SCAN", "starting_structure": "a calculated one from the Open Quantum Materials Database"}, "values": {"band_gap_by_LC-ωPBE_in_eV": 8.75}, "notes_on_the_results": {"notes": ["Band gap (LC-ωPBE): 8.75 eV, direct, at Γ. r²SCAN's own gap is 2.11 eV, and direct."]}, "run_times": {"this_calculation": ["LC-ωPBE single point (14 atoms, 4×4×4 k-mesh): 53 s on 16 vCPUs (Intel Xeon)."]}}